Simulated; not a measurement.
{"formula": "YAgO2", "space_group": "R-3m", "property": "infrared spectrum", "method": {"name": "r²SCAN, from the harmonic vibrations at Γ and the Born charges", "program": "dft", "known_error": "In our tests of r²SCAN on 200 measured infrared and Raman lines of 41 crystals, half of the frequencies were within 1.6% and nine in ten within 7%, soft ones worst, but no intensity was compared with a measurement."}, "notes": ["By symmetry, the optical modes are A1g + Eg, seen in Raman spectra alone; and 2A2u + 2Eu, seen in infrared spectra alone.", "Only a few kinds of bond are examined in naming a mode's motion, so it may also stretch others.", "The lines are at their harmonic, transverse frequencies. Stability away from Γ wasn't calculated. Intensities are areas, averaged over directions and for a mole of the formula as it's written. A relative one has the largest as 100, and is null where symmetry forbids the line. Brackets give the direction of the field that is absorbed. Only the main shares of the kinetic energy are given.", "The remaining notes are on the crystal's structure and ground state.", "r²SCAN puts Cu's and Ag's filled d levels too high, so such a compound's gap is typically 0.8 to 1.5 eV too narrow, and can close."], "structure": {"cell": {"a": 3.504, "c": 18.614}, "sites": [["Ag", "3a", 0, 0, 0], ["Y", "3b", 0, 0, 0.5], ["O", "6c", 0, 0, 0.1106]], "relaxed_in": "r²SCAN", "starting_structure": "a calculated one from the Open Quantum Materials Database"}, "values": {"infrared_active_lines": 4, "strongest_line_cm-1": 318, "its_intensity_km_per_mol": 1594, "total_intensity_km_per_mol": 2527, "highest_polar_longitudinal_frequency_cm-1": 647, "lines": [{"frequency_cm-1": 89, "symmetry": "Eu (⊥ c)", "relative_intensity": 0, "raman_active": false, "kinetic_energy": "Ag 52%, Y 41%"}, {"frequency_cm-1": 231, "symmetry": "A2u (∥ c)", "relative_intensity": 4, "raman_active": false, "kinetic_energy": "Y 58%, Ag 40%"}, {"frequency_cm-1": 318, "symmetry": "Eu (⊥ c)", "relative_intensity": 100, "raman_active": false, "kinetic_energy": "O 79%, Y 20%"}, {"frequency_cm-1": 373, "symmetry": "Eg", "relative_intensity": null, "raman_active": true, "kinetic_energy": "O 100%"}, {"frequency_cm-1": 514, "symmetry": "A2u (∥ c)", "relative_intensity": 54, "raman_active": false, "kinetic_energy": "O 85%", "motion": "stretches Ag–O"}, {"frequency_cm-1": 609, "symmetry": "A1g", "relative_intensity": null, "raman_active": true, "kinetic_energy": "O 100%", "motion": "stretches Ag–O"}]}, "ground_state": {"method": "r²SCAN", "program": "dft", "energy_above_hull_meV_per_atom": 0, "magnetic_order": "none"}, "notes_on_the_results": {"notes": ["The Born charges, as means over directions and each element's atoms, are 0.76 for Ag, 3.90 for Y and −2.33 for O. A line's dipole needn't follow from the mean Born charges, since their principal values run from 0.28 to 1.73 for Ag."]}, "run_times": {"this_property": ["r²SCAN DFPT Γ-point phonons, permittivity and Born charges with their ground state (4 atoms, 196 k-points, further k-points of its own for the field's response): 15 s on 4 vCPUs (AMD EPYC)."]}}